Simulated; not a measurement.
{"formula": "CsOsC3O3Cl3", "space_group": "P2_1/c", "property": "band gap under pressure", "method": {"name": "r²SCAN, from cells of slightly less and more volume with the shape and atoms relaxed, at 0 K", "program": "dft", "known_error": "In our tests of r²SCAN on nine mostly stiff crystals without moments, the gap's dE/d ln V was on average 1.0 eV from the measured one and its dE/dP 7 meV per GPa, though a soft crystal's error per GPa can be many times that."}, "notes": ["The slopes leave out spin–orbit coupling, which can change them.", "The remaining notes are on the crystal's structure and ground state.", "The gap in r²SCAN is typically 20 to 30% too narrow, by our tests.", "With spin–orbit coupling a gap in r²SCAN is usually too narrow, so it needn't be nearer the real one than the gap without."], "caution": "Some of these results are doubtful; see the notes after them.", "values": {"gap_slope_with_pressure_meV_per_GPa": -118, "gap_slope_with_log_volume_eV": 0.82, "least_direct_gap_slope_with_log_volume_eV": 0.85, "hydrostatic_bulk_modulus_GPa": 6.9}, "structure": {"cell": {"a": 9.991, "b": 9.398, "c": 11.147, "beta": 90.22}, "sites": [["Cs", "4e", 0.1215, 0.2495, 0.043], ["Os", "4e", 0.2943, 0.6193, 0.7885], ["C", "4e", 0.2739, 0.6813, 0.2909], ["C", "4e", 0.3696, 0.622, 0.6339], ["C", "4e", 0.4635, 0.6275, 0.8632], ["O", "4e", 0.2625, 0.5604, 0.2954], ["O", "4e", 0.4166, 0.6208, 0.5406], ["O", "4e", 0.4351, 0.1276, 0.5894], ["Cl", "4e", 0.0694, 0.5873, 0.7046], ["Cl", "4e", 0.1932, 0.6066, 0.9872], ["Cl", "4e", 0.3154, 0.1404, 0.2917]], "relaxed_in": "r²SCAN", "starting_structure": "a measured one from the Crystallography Open Database"}, "ground_state": {"method": "r²SCAN", "program": "dft", "energy_above_hull_meV_per_atom": 6, "band_gap_eV": 4.16, "band_gap_with_spin_orbit_eV": 4.0, "magnetic_order": "none"}, "notes_on_the_results": {"notes": ["With 2% less and more volume (steps of 0.02 in ln V), and the shape and atoms relaxed, the pressure changes by +0.15 and −0.13 GPa, which is a bulk modulus of 6.9 GPa. Each 1% of volume changes a by 0.41%, b by 0.40% and c by 0.19%, and the angles too.", "The r²SCAN gap changes by −17 meV when squeezed and by +15 meV when stretched, so dE/d ln V is 0.82 eV and dE/dP is −118.4 meV per GPa.", "The least direct gap changes by −18 meV when squeezed and by +16 meV when stretched, so its dE/d ln V is 0.85 eV and its dE/dP is −123.3 meV per GPa.", "A slope of under 1 eV in the volume is within the method's error, so even its sign is unsure.", "The remaining notes are on the crystal's structure and ground state.", "The ground state's band edges weren't searched for again with spin–orbit coupling, so its gap with that may be too wide."]}, "run_times": {"this_property": ["r²SCAN relaxation in a fixed cell, 9 runs (44 atoms, 48 k-points): from 42 s (3 steps) to 1.9 min (8 steps) on 16 vCPUs (AMD EPYC), summing to 10 min.", "r²SCAN single point with band energies, 3 runs (44 atoms): from 34 s (12 k-points, bands at 38 k-points) to 54 s (12 k-points, bands at 70 k-points) on 16 vCPUs (AMD EPYC), summing to 2.2 min.", "Together these used 3.3 vCPU-hours."]}}